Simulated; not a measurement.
{"title": "Later ligand exchange, on amorphous SiO₂ with 4.1 OH per nm²: first MoCl₅ binds at O–H and loses Cl as HCl; and in this step the grafted group loses Cl as HCl to another O–H", "sort": "later ligand exchange", "process": "Steps of this sort occur in a precursor's half-cycle of atomic layer deposition. These molecules and this surface are one of many combinations that were calculated for comparison, and need not be a working process.", "equation": "O–H* + O–MoCl₄* → (O)₂MoCl₃* + HCl", "notation": "A star marks what is bound to the surface. The atoms before a grafted atom count the surface's hydrogens that its ligands have taken, and it may be bonded to more.", "surface": "amorphous SiO₂ with 4.1 OH per nm², carrying the product of O–H* + MoCl₅ → O–MoCl₄* + HCl. Its Mo atom is bonded to one O and one OH of the face's own", "molecules": ["MoCl₅, molybdenum pentachloride", "HCl, hydrogen chloride"], "series": [{"series": "on several surfaces: first MoCl₅ binds at X–H and loses Cl as HCl; and in this step the grafted group loses Cl as HCl to another X–H", "what_changes": "the surface", "here": "amorphous SiO₂ with 4.1 OH per nm²"}, {"series": "on amorphous SiO₂ with 4.1 OH per nm²: first MCl₅ binds at O–H and loses Cl as HCl; and in this step the grafted group loses Cl as HCl to another O–H", "what_changes": "the central atom M", "here": "Mo"}, {"series": "on amorphous SiO₂ with 4.1 OH per nm²: first a precursor of Mo binds at O–H and loses Cl as HCl; and in this step the grafted group loses Cl as HCl to another O–H", "what_changes": "the rest of the precursor", "here": "MoCl₅"}, {"series": "on amorphous SiO₂ with 4.1 OH per nm²: MoCl₅ loses one Cl after another, the first as it arrives from the gas", "what_changes": "the number of ligands already lost", "here": 1}], "method": {"slab": "The slab was cut from a glass that the learned potential PET-MAD-S 1.6 quenched from the melt, and that r²SCAN+rVV10 relaxed to zero stress. Its lower part is held, and the cut bonds there are capped with H or OH. That potential chose which silanols to condense, and annealed the top, and r²SCAN+rVV10 then chose among several forms. This is one patch of 1.5 nm² of one glass, whose sites differ from each other and from other patches'. It has strained small rings, and hollows about 5 Å deep. The first exchange was kept to silanols with another Si's within 3.2 Å, so that a second is in reach. For this record DFT relaxed all but the 34 held atoms of the slab's 105 (MoSi₂₉H₁₁O₆₀Cl₄), in a periodic cell of 12.05 by 12.04 Å at 91° (1.45 nm²) that is 25 Å high.", "dft": "Plane-wave PAW DFT in our DFT code, with a cutoff of 540 eV (around which the plane waves fade out), the Γ point alone, Gaussian smearing of 0.01 eV and a dipole correction. Each gas is one molecule in a box, at the same cutoff. Structures were converged on r²SCAN+rVV10's own forces, to 0.03 eV/Å unless a doubt says otherwise, by our optimiser, in which a learned potential only chooses the next point. Each energy is then a single point with a search for lower electronic states, magnetic ones included. The values in HSE06-D3(BJ), rev-vdW-DF2 and RPBE are such single points on r²SCAN+rVV10's structures, and not those methods' own minima or saddles. RPBE has no dispersion term, so can put a state that dispersion binds, as it does a large adsorbed molecule, far too high.", "search": "Paths were searched with the potential PET-MAD (PET-MAD-S 1.6, learned from r²SCAN without spin), with D3(BJ) added. From 15 choices of reacting atoms it relaxed 197 poses with the bonds half made, tried to climb from 32 of them to saddles, and drove the bonds from 20 other starts, and found 42 paths, repeats included. The choices were of these sorts: at an OH bonded to one Mo and one Si, with that group's own hydrogen; at an OH bonded to one Si, with that group's own hydrogen; at an OH bonded to one Mo and one Si, with the proton of a neighbour, an OH bonded to one Si. A second learned potential made 178 further searches for saddles. 6 of the lowest paths were then tried in DFT. The record gives one that runs downhill from the gas if there is one, and otherwise the lowest, preferring those without side reactions. Each saddle has a negative curvature in DFT, and was followed down on both sides. A lower path, or another reaction altogether, may exist.", "clusters": "A value “on a cluster” is the slab's in HSE06-D3(BJ), plus the named method's less HSE06-D3(BJ)'s on H7Cl4MoO4Si2, which is cut from each structure around the reacting atoms, with H on its 5 cut bonds. A gas is its own cluster. Those runs are our DFT code's, all-electron and scalar-relativistic, with the functionals in x2c-TZVPPall with added diffuse functions, and with no counterpoise correction. CCSD(T) is on restricted Hartree–Fock orbitals, with a frozen core and frozen natural orbitals, in x2c-TZVPPall, and MP2 adds the step to x2c-QZVPPall with diffuse functions, without extrapolating. Whatever the cluster leaves out, such as most of a molecule's binding by dispersion, stays the hybrid's. As a test of the cut, the change from r²SCAN+rVV10 to HSE06-D3(BJ) in the barrier differs by 0.01 eV between cluster and slab, or 2% of that value.", "zero_point_terms": "They are harmonic, from the vibrations of 12 atoms at and around the reacting bonds, with all the others held. Each is for r²SCAN+rVV10's own states, and needn't suit a method whose value is between others.", "warnings": "The optimiser's points go through the program's interface for dynamics, which can warn of a trajectory's energy whenever the search jumps to an unrelated structure. A real change of electronic state at a given structure shows against its single point, and is then listed as a doubt."}, "known_errors": ["This sort of step missed our check against measurements. Against 4 measured apparent activation energies, of silanes with silica's OH and of water with Al–CH₃, with zero-point terms added, r²SCAN+rVV10 was off by 0.27 eV on average (31% of their mean size), and too low in 2. On the same structures the error was 0.26 eV (30%) in HSE06-D3(BJ), 0.28 eV (33%) in rev-vdW-DF2, 0.48 eV (56%) in RPBE. Of 5 differences over 0.3 eV between those cases, r²SCAN+rVV10 had the right sign in 3, and was off by 0.45 eV (55%) on average. One reference was measured in supercritical CO₂, and one is our slope through two measured rates. No barrier of a metal precursor, or on a nitride, was checked. As a rough test of energies, one molecule's ligand exchanges in r²SCAN+rVV10 released this share of a whole cycle's measured heat, which includes the film's condensation: 72% for Al₂O₃.", "In 97 random steps of this kind, searched with one potential, a second search with twice the tries found a path more than 0.1 eV lower, or one with no barrier, in 16, where barriers averaged 0.9 eV. Three slower ones hadn't ended, and neither search can find a mechanism that wasn't among its routes.", "On our structures, mostly of non-metals, VASP's single points repeated 133 of r²SCAN+rVV10's barriers to 0.008 eV on average (1% of their mean size), and 159 reaction energies to 0.012 eV (1%). A finer k-mesh moved such values by under 0.01 eV on average (under 1%), and by 0.17 eV at most.", "Energies are electronic ones, extrapolated to no smearing, with no zero-point, thermal or entropy terms and no spin–orbit coupling. They hold for this slab and coverage, and the slab's size wasn't varied for this case."], "doubts": ["Some of these results are doubtful; see the notes after them."], "reacting_bonds": {"site_and_mechanism": "at an OH bonded to one Mo and one Si, with the proton of a neighbour, an OH bonded to one Si", "bonds_to_form": ["H100–Cl102"], "bonds_to_break": ["O99–H100"], "pairs_that_the_search_drew_together": ["H97–O99"], "bonds_free_to_break_or_stay": ["Mo101–Cl102", "O96–H97"]}, "outcome": "One saddle was found on the path. The path's largest rise is from the surface before the step to the products apart.", "values": [{"quantity": "barrier", "definition": "The energy of the saddle less that of the surface before the step. The path itself starts 0.51 eV above the latter, and no barrier between those two was calculated.", "eV": {"r²SCAN+rVV10": 0.55, "CCSD(T) on a cluster": 0.69, "HSE06-D3(BJ)": 0.61, "rev-vdW-DF2": 0.53, "RPBE": 0.71, "ωB97M-V on a cluster": 0.67}, "agreement": "The slab's 3 methods with dispersion span 0.08 eV, or 15% of r²SCAN+rVV10's value.", "zero_point_term_to_add_eV": {"r²SCAN+rVV10": -0.12}}, {"quantity": "reverse barrier", "definition": "The energy of the saddle less that of the path's end.", "eV": {"r²SCAN+rVV10": 0.0, "CCSD(T) on a cluster": 0.05, "HSE06-D3(BJ)": 0.02, "rev-vdW-DF2": 0.01, "RPBE": 0.04, "ωB97M-V on a cluster": 0.05}, "agreement": "The slab's 3 methods with dispersion span 0.02 eV.", "zero_point_term_to_add_eV": {"r²SCAN+rVV10": -0.03}}, {"quantity": "largest rise", "definition": "Each method's own largest rise from one state to a later one, between the reactants and the products, among the states that it calculated. In r²SCAN+rVV10 it's from the surface before the step to the products apart.", "eV": {"r²SCAN+rVV10": 0.97, "CCSD(T) on a cluster": 0.84, "HSE06-D3(BJ)": 0.85, "rev-vdW-DF2": 0.89, "RPBE": 0.71, "ωB97M-V on a cluster": 0.84}, "agreement": "The slab's 3 methods with dispersion span 0.12 eV, or 12% of r²SCAN+rVV10's value.", "zero_point_term_to_add_eV": {"r²SCAN+rVV10": -0.16}}, {"quantity": "reaction energy", "definition": "The energy of the products apart less that of the surface before the step. It's negative where the step releases energy. The surface after was relaxed from this path's end, and may not be in its lowest form.", "eV": {"r²SCAN+rVV10": 0.97, "CCSD(T) on a cluster": 0.84, "HSE06-D3(BJ)": 0.85, "rev-vdW-DF2": 0.89, "RPBE": 0.47, "ωB97M-V on a cluster": 0.84}, "agreement": "The slab's 3 methods with dispersion agree on the sign, and span 0.12 eV, or 12% of r²SCAN+rVV10's value. RPBE, without dispersion, has the same sign as r²SCAN+rVV10.", "zero_point_term_to_add_eV": {"r²SCAN+rVV10": -0.16}}, {"quantity": "reaction energy before anything leaves", "definition": "The energy of the path's end less that of the surface before the step.", "eV": {"r²SCAN+rVV10": 0.55, "CCSD(T) on a cluster": 0.63, "HSE06-D3(BJ)": 0.59, "rev-vdW-DF2": 0.52, "RPBE": 0.67, "ωB97M-V on a cluster": 0.62}, "agreement": "The slab's 3 methods with dispersion agree on the sign, and span 0.07 eV, or 13% of r²SCAN+rVV10's value. RPBE, without dispersion, has the same sign as r²SCAN+rVV10.", "zero_point_term_to_add_eV": {"r²SCAN+rVV10": -0.09}}, {"quantity": "desorption energy of what leaves", "definition": "The energy of the products apart less that of the path's end. It includes the surface's relaxation afterwards, and no barrier to it was searched for.", "eV": {"r²SCAN+rVV10": 0.42, "CCSD(T) on a cluster": 0.21, "HSE06-D3(BJ)": 0.26, "rev-vdW-DF2": 0.37, "RPBE": -0.2, "ωB97M-V on a cluster": 0.23}, "agreement": "The slab's 3 methods with dispersion agree on the sign, and span 0.16 eV, or 38% of r²SCAN+rVV10's value. RPBE, without dispersion, has the opposite sign to r²SCAN+rVV10.", "zero_point_term_to_add_eV": {"r²SCAN+rVV10": -0.07}}], "rate_constants": {"about": "log₁₀ of rates in s⁻¹ over one saddle at one site, by harmonic transition-state theory. Each takes its method's energies, and r²SCAN+rVV10's quantum vibrations of the atoms that the zero-point terms cover, with those under 50 cm⁻¹ raised to that. The spread is that of the methods with dispersion. It isn't the whole error, since tunnelling, other paths, anharmonic motion and the other atoms' entropy are left out. None is given where a barrier is too low for the theory, or from a molecule that the method binds by under 3kT. They haven't been checked against measurements, and aren't rates of growth or etching.", "tables": [{"of": "From the surface before the step over the saddle. The products lie above this saddle, so the whole step can be far slower.", "rates": [{"celsius": 100, "log10_per_second": {"r²SCAN+rVV10": 6.3, "CCSD(T) on a cluster": 4.5, "HSE06-D3(BJ)": 5.5, "rev-vdW-DF2": 6.6, "RPBE": 4.1, "ωB97M-V on a cluster": 4.7}, "spread_in_decades": 2.1}, {"celsius": 200, "log10_per_second": {"r²SCAN+rVV10": 7.5, "CCSD(T) on a cluster": 6.1, "HSE06-D3(BJ)": 6.9, "rev-vdW-DF2": 7.7, "RPBE": 5.8, "ωB97M-V on a cluster": 6.3}, "spread_in_decades": 1.6}, {"celsius": 300, "log10_per_second": {"r²SCAN+rVV10": 8.3, "CCSD(T) on a cluster": 7.1, "HSE06-D3(BJ)": 7.8, "rev-vdW-DF2": 8.5, "RPBE": 6.9, "ωB97M-V on a cluster": 7.3}, "spread_in_decades": 1.4}, {"celsius": 400, "log10_per_second": {"r²SCAN+rVV10": 8.8, "CCSD(T) on a cluster": 7.8, "HSE06-D3(BJ)": 8.4, "rev-vdW-DF2": 9.0, "RPBE": 7.7, "ωB97M-V on a cluster": 8.0}, "spread_in_decades": 1.2}]}]}, "notes": ["A separate search over sites and conformers found no product of this equation alone that lies more than 0.05 eV below this path's."], "states": {"about": "All of these are r²SCAN+rVV10's, unless a key names another method. An atom's number is its place in the cell, and a bonded neighbour is any atom within about 1.3 times the sum of the covalent radii, which at a saddle can be a mere contact. Energies count from the surface before the step, with any arriving gas far away. An imaginary wavenumber is from DFT's curvature along a direction that the optimiser's model gave, so its size is a lower limit. Stiff vibrations are the harmonic ones above 1300 cm⁻¹, of the atoms around the reacting bonds alone. Atoms' moments are Hirshfeld's. A slab's gap and edges are those of the whole thin slab at its k-points, surface states and underside included, so they aren't the material's own. Where a molecule has no bound empty level, its LUMO is a state of its box. The dipole is the whole cell's, and is positive where its positive end is on top.", "in_order": [{"state": "the surface before the step", "is": "a minimum", "energy_eV": 0.0, "lengths_Å": {"H100–Cl102": 5.77, "O99–H100": 0.96, "H97–O99": 1.81, "Mo101–Cl102": 2.24, "O96–H97": 0.99}, "stiff_vibrations_per_cm": [3310, 3841], "bonded_neighbours_Å": {"O96": "H97 0.99, Si72 1.67, Mo101 2.28", "H97": "O96 0.99", "O99": "H100 0.96, Si79 1.64", "H100": "O99 0.96", "Mo101": "O98 1.82, O96 2.28, Cl102 2.24, Cl103 2.29, Cl105 2.35, Cl104 2.38", "Cl102": "Mo101 2.24"}, "bader_charges_e": {"O96": -1.45, "H97": 0.65, "O99": -1.45, "H100": 0.64, "Mo101": 2.31, "Cl102": -0.4}, "moments_muB": {"cell": 1.0, "Mo101": 0.79}, "gap_eV": {"r²SCAN+rVV10": 0.96, "HSE06-D3(BJ)": 2.18}, "band_edges_from_the_vacuum_eV": {"r²SCAN+rVV10": {"highest_filled": -6.72, "lowest_empty": -5.76}, "HSE06-D3(BJ)": {"highest_filled": -7.64, "lowest_empty": -5.46}}, "dipole_e_Å": -0.63}, {"state": "the path's start", "is": "a minimum", "energy_eV": 0.51, "lengths_Å": {"H100–Cl102": 1.79, "O99–H100": 1.07, "H97–O99": 1.01, "Mo101–Cl102": 2.5, "O96–H97": 2.75}}, {"state": "the saddle", "is": "a saddle", "energy_eV": 0.55, "lengths_Å": {"H100–Cl102": 1.45, "O99–H100": 1.36, "H97–O99": 0.98, "Mo101–Cl102": 2.66, "O96–H97": 2.76}, "angles_deg": {"O99–H100–Cl102": 172, "Mo101–Cl102–H100": 92}, "imaginary_wavenumber_per_cm": 90, "stiff_vibrations_per_cm": [3480], "bonded_neighbours_Å": {"O96": "Si72 1.61, Mo101 1.92", "H97": "O99 0.98", "O99": "H97 0.98, Si79 1.66", "H100": "Cl102 1.45", "Mo101": "O98 1.81, O96 1.92, Cl105 2.28, Cl103 2.32, Cl104 2.39, Cl102 2.66", "Cl102": "H100 1.45, Mo101 2.66"}, "bader_charges_e": {"O96": -1.39, "H97": 0.64, "O99": -1.41, "H100": 0.5, "Mo101": 2.38, "Cl102": -0.49}, "moments_muB": {"cell": 1.0, "Mo101": 0.78}, "gap_eV": {"r²SCAN+rVV10": 0.73, "HSE06-D3(BJ)": 1.97}, "dipole_e_Å": -0.69}, {"state": "the path's end", "is": "a minimum", "energy_eV": 0.55, "lengths_Å": {"H100–Cl102": 1.38, "O99–H100": 1.54, "H97–O99": 0.97, "Mo101–Cl102": 2.72, "O96–H97": 2.74}, "stiff_vibrations_per_cm": [1794, 3577], "bonded_neighbours_Å": {"O96": "Si72 1.62, Mo101 1.92", "H97": "O99 0.97", "O99": "H97 0.97, Si79 1.65", "H100": "Cl102 1.38", "Mo101": "O98 1.80, O96 1.92, Cl105 2.28, Cl103 2.32, Cl104 2.38, Cl102 2.72", "Cl102": "H100 1.38, Mo101 2.72"}, "bader_charges_e": {"O96": -1.39, "H97": 0.64, "O99": -1.42, "H100": 0.46, "Mo101": 2.37, "Cl102": -0.43}, "moments_muB": {"cell": 1.0, "Mo101": 0.78}, "gap_eV": {"r²SCAN+rVV10": 0.73, "HSE06-D3(BJ)": 1.98}, "dipole_e_Å": -0.64}, {"state": "the surface after the step", "is": "a minimum", "lengths_Å": {"H97–O99": 0.96, "O96–H97": 2.5}, "stiff_vibrations_per_cm": [3726], "bonded_neighbours_Å": {"O96": "Si72 1.63, Mo101 1.85", "H97": "O99 0.96", "O99": "H97 0.96, Si79 1.60", "Mo101": "O98 1.78, O96 1.85, Cl105 2.26, Cl103 2.34, Cl104 2.35"}, "bader_charges_e": {"O96": -1.33, "H97": 0.63, "O99": -1.47, "Mo101": 2.36}, "moments_muB": {"cell": 1.0, "Mo101": 0.78}, "gap_eV": {"r²SCAN+rVV10": 0.9, "HSE06-D3(BJ)": 2.18}, "band_edges_from_the_vacuum_eV": {"r²SCAN+rVV10": {"highest_filled": -6.64, "lowest_empty": -5.74}, "HSE06-D3(BJ)": {"highest_filled": -7.6, "lowest_empty": -5.42}}, "dipole_e_Å": -0.6}, {"state": "the leaving gas", "is": "a molecule of HCl", "lengths_Å": {"H100–Cl102": 1.28}, "stiff_vibrations_per_cm": [2969], "bonded_neighbours_Å": {"H100": "Cl102 1.28", "Cl102": "H100 1.28"}, "bader_charges_e": {"H100": 0.29, "Cl102": -0.29}, "homo_lumo_gap_eV": {"r²SCAN+rVV10": 7.77, "HSE06-D3(BJ)": 8.29}}]}, "structures": {"about": "Positions in Å of the reacting groups and the atoms that hold them, with the vacuum along +z. The slab is periodic in its plane, so two bonded atoms may be printed a cell apart. The minima and saddles are r²SCAN+rVV10's.", "the path's start": "Si72 8.23 6.39 14.68; Si79 11.18 6.74 14.83; O96 8.39 5.01 15.49; H97 11.05 4.64 16.07; O98 7.37 2.71 16.20; O99 11.27 5.62 16.12; H100 10.63 5.89 16.93; Mo101 8.02 4.11 17.17; Cl102 9.28 6.07 18.10; Cl103 6.04 5.28 17.41; Cl104 10.25 3.11 17.03; Cl105 7.85 3.37 19.31", "the saddle": "Si72 8.26 6.41 14.68; Si79 11.21 6.71 14.87; O96 8.39 5.04 15.52; H97 11.08 4.67 16.03; O98 7.29 2.71 16.18; O99 11.29 5.62 16.13; H100 10.43 5.92 17.14; Mo101 7.98 4.08 17.13; Cl102 9.37 6.12 18.11; Cl103 6.08 5.39 17.42; Cl104 10.15 3.08 17.15; Cl105 7.78 3.47 19.32", "the path's end": "Si72 8.27 6.42 14.69; Si79 11.22 6.69 14.88; O96 8.39 5.05 15.54; H97 11.06 4.67 16.01; O98 7.25 2.71 16.18; O99 11.33 5.60 16.11; H100 10.37 5.96 17.26; Mo101 7.93 4.07 17.12; Cl102 9.35 6.16 18.16; Cl103 6.05 5.42 17.39; Cl104 10.09 3.10 17.20; Cl105 7.69 3.49 19.32"}, "notes_on_the_results": {"doubts": ["The path's start lies 0.51 eV above the surface before the step. No path up to it was converged, so a higher saddle may lie there.", "The path starts where O96–H97 parted already. No path up to there was converged, so a higher saddle may come first."]}, "run_times": ["search for the lowest product with the learned potential PET-MAD and D3(BJ), 2 runs (105 to 107 atoms): 673 to 873 s each on 16 vCPUs (AMD EPYC).", "first guesses at the step's saddles with the learned potential PET-MAD and D3(BJ), 2 runs (105 to 107 atoms): 802 to 925 s each on 16 vCPUs (AMD EPYC, Intel Xeon).", "relaxations with a learned potential, and not DFT, 2 runs (103 to 105 atoms): 10 to 56 s each on one shared H100.", "checks of the proposed structures with the learned potential PET-MAD and D3(BJ), 3 runs (105 to 107 atoms): 33 to 235 s each on 8 vCPUs (AMD EPYC, Intel Xeon).", "r²SCAN+rVV10 relaxation in our DFT code, with the learned potential PET-MAD choosing the steps, 11 runs (101 to 105 atoms): 56 to 270 s each on 16 vCPUs (AMD EPYC).", "r²SCAN+rVV10 single point in our DFT code, with a search for lower electronic states, 14 runs (101 to 105 atoms): 40 to 230 s each on 16 vCPUs (AMD EPYC).", "r²SCAN+rVV10 relaxation of a molecule in our DFT code, with the learned potential PET-MAD choosing the steps, 2 runs (2 to 6 atoms): 23 to 64 s each on 8 vCPUs (AMD EPYC).", "r²SCAN+rVV10 single point of a molecule in our DFT code, with a search for lower electronic states, 2 runs (2 to 6 atoms): 24 to 55 s each on 8 vCPUs (AMD EPYC).", "search for the step's paths with the learned potential PET-MAD and D3(BJ) (105 atoms): 3,102 s on 16 vCPUs (AMD EPYC).", "searches for saddles and their ends with a learned potential, and not DFT, 3 runs (105 atoms): 10 to 78 s each on one shared H100.", "turning groups about their bonds, with no energies: 4 s on 4 vCPUs (AMD EPYC).", "r²SCAN+rVV10 search for saddles and their ends in our DFT code, with the learned potential PET-MAD choosing the steps (105 atoms): 2,482 s on 16 vCPUs (AMD EPYC).", "rev-vdW-DF2 single point of a molecule in our DFT code, with a search for lower electronic states (2 atoms): 19 s on 8 vCPUs (AMD EPYC).", "RPBE single point of a molecule in our DFT code, with a search for lower electronic states (2 atoms): 11 s on 8 vCPUs (AMD EPYC).", "HSE06-D3(BJ) single point of a molecule in our DFT code, with a search for lower electronic states (2 atoms): 13 s on 8 vCPUs (AMD EPYC).", "rev-vdW-DF2 single point in our DFT code, with a search for lower electronic states (105 atoms): 81 s on 16 vCPUs (AMD EPYC).", "RPBE single point in our DFT code, with a search for lower electronic states (105 atoms): 58 s on 16 vCPUs (Intel Xeon).", "HSE06-D3(BJ) single point in our DFT code, with a search for lower electronic states (105 atoms): 18 s on one H200.", "rev-vdW-DF2 single points on 3 structures in our DFT code, with a search for lower electronic states (105 atoms): 359 s on 16 vCPUs (AMD EPYC).", "RPBE single points on 3 structures in our DFT code, with a search for lower electronic states (105 atoms): 209 s on 16 vCPUs (AMD EPYC).", "HSE06-D3(BJ) single points on 3 structures in our DFT code, with a search for lower electronic states (105 atoms): 61 s on one H200.", "r²SCAN+rVV10 force constants by finite differences in our DFT code, 4 runs (103 to 105 atoms): 1,037 to 1,326 s each on 16 vCPUs (AMD EPYC).", "r²SCAN+rVV10 force constants by finite differences in our DFT code (2 atoms): 42 s on 8 vCPUs (AMD EPYC).", "single points of a molecule or a capped cluster in HSE06-D3(BJ), ωB97M-V, r²SCAN+rVV10, in a triple-zeta basis, in our DFT code, 5 runs (2 to 18 atoms): 8 to 233 s each on 8 vCPUs (AMD EPYC).", "CCSD(T) of a molecule or a capped cluster in a triple-zeta basis, with MP2 in a quadruple-zeta one, in our DFT code, 4 runs (16 to 18 atoms): 675 to 1,992 s each on 32 vCPUs (AMD EPYC).", "CCSD(T) of a molecule or a capped cluster in a triple-zeta basis, with MP2 in a quadruple-zeta one, in our DFT code (2 atoms): 10 s on 8 vCPUs (AMD EPYC)."]}